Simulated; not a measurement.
{"material": "amorphous SiO₂/largely crystalline HfO₂ with an oxide layer of 75% Lu and 25% Ge", "family": "dipole layers between amorphous silica and largely crystalline hafnia", "design": {"dopant": "Ge", "codopant": "Lu", "share": 75}, "added_cations_1e14_per_cm2": {"Ge": 1.81, "Lu": 5.44}, "method": "Learned potentials made this structure. NEP89 quenched the two films, and PET-MAD relaxed them, and then, with every mass set to 25 u, melted the middle of the stack at 5000 K, held it at 3200 K for 4.5 ps, cooled it to 1400 K in 9 ps and then to 100 K, and relaxed it. r²SCAN at 500 eV (PAW, Γ point, dipole correction) then relaxed it for up to 12 steps, towards 0.12 eV/Å. Atoms tagged 0 stayed where the potentials put them, and those tagged 2 moved as one body. The undoped stacks' and crystalline oxides' values were calculated beforehand in the DFT code, with the same PAW files. A threshold shift is the vacuum step of a blank, which is the same stack with a layer of HfO₂, less this stack's.", "check_against_measurements": "This method missed its check: for six elements, differences between mean shifts were 0.32 V off, where 0.25 was allowed and predicting no change gives 0.44. That supports a large change's direction, and not its size. The other quantities are unchecked. No measured shift was compared for Ge. No measured shift was compared for Lu.", "limits": "There is no silicon channel, gate metal or fixed charge, and the layer was put at the interface by hand. The potentials have no explicit long-range electrostatics. PET-MAD's energies favour large dipoles more than r²SCAN's do, so it probably exaggerates differences between layers. The slab's free faces can set its gap. The melt's height is fixed by an assumed volume for each oxide, which the added thickness mostly repeats.", "note": "This is one small glass. Its step scatters from glass to glass by 0.6 to 1.2 V, depending on the layer, so only the mean of many is a prediction. A state's shares are as the DFT code divides it among the atoms, and another division would give other shares.", "zero_of_the_shifts": "The blank only adds HfO₂ to HfO₂, which should shift nothing, yet its vacuum step lies 0.26 ± 0.05 V from that of the stack with no layer, for an unknown cause. So the zero of these shifts is unsure by about that much, and those from the blank were mostly more negative than the measured ones. This layer's mean shift is negative from the blank and positive from the stack with no layer, so the calculation doesn't show which way it moves a threshold.", "threshold_shift_of_all_cells_V": {"mean": -0.256, "standard_error": 0.082, "cells": 127, "mean_from_the_stack_with_no_layer": 0.015}, "r2SCAN": {"vacuum_step_hafnia_less_silica_eV": -2.263, "slab_gap_eV": 3.433, "highest_filled_state_shares": {"Si": 0.03, "O": 0.93, "Hf": 0.0, "Ge": 0.0, "Lu": 0.04}, "lowest_empty_state_shares": {"Si": 0.0, "O": 0.42, "Hf": 0.57, "Ge": 0.01, "Lu": 0.01}, "threshold_shift_V": 1.022, "largest_force_left_eV_per_angstrom": 0.054, "dopants": {"Ge": {"effective_coordination_number": 4.88, "oxygen_bond_angstrom": 1.817, "share_of_its_oxygens_on_Si": 0.3, "share_of_its_oxygens_on_Hf": 0.7}, "Lu": {"effective_coordination_number": 5.08, "oxygen_bond_angstrom": 2.198, "share_of_its_oxygens_on_Si": 0.27, "share_of_its_oxygens_on_Hf": 0.73}}, "Si_O_Si_bridges": 42, "oxygens_on_one_Si": 12, "O_O_bonds": 0}, "structure_from_the_learned_potentials": {"cell_angstrom": [10.5, 10.5, 29.0], "elements": "Si Si O O O O Si Si O Si Si Si O O Si O O O O O Si Si Si O Si Si O O Si Si O Si O O O O O Si Si O O O O O O O O O O O Si O Si O O O Si O O O Si O O O O O O O O Si Si O O O O O Hf Hf Hf O O O Hf O O O O O Hf O Hf O Hf O O O O Hf O O Hf O Hf Hf Hf O O Hf Hf O Hf O O O O O Hf O O O O O Hf Hf Hf O Hf O Hf O O O O O O Hf O O O O O Hf O Hf Ge O O O O O Lu Lu O Lu O O O O Lu O Lu Ge O O Lu", "tags": "111011101000100000101010100111110001000011100110010010100101111001100101112111111212122221212121122212221112112222121112212121122211112222221121111111111111111111111", "positions_angstrom": [[2.626, 10.134, 12.698], [8.24, 0.938, 9.159], [1.822, 5.741, 9.516], [2.651, 1.291, 7.15], [4.254, 10.355, 12.937], [4.186, 8.355, 15.481], [4.196, 6.592, 11.225], [8.625, 1.405, 6.04], [8.027, 6.574, 13.06], [2.862, 2.906, 7.08], [1.826, 6.92, 8.433], [10.411, 3.842, 5.991], [3.076, 6.636, 12.354], [6.499, 3.457, 7.314], [7.624, 4.631, 7.358], [4.256, 3.054, 6.159], [7.015, 5.874, 6.534], [8.949, 10.359, 5.618], [8.27, 9.697, 12.266], [7.37, 8.236, 5.492], [8.997, 9.151, 10.915], [3.783, 0.12, 7.187], [2.768, 4.449, 9.85], [3.461, 9.398, 6.156], [8.354, 10.302, 13.744], [7.291, 8.768, 8.698], [8.755, 1.414, 7.684], [9.7, 0.669, 14.019], [0.412, 1.712, 13.62], [8.206, 3.921, 10.151], [6.363, 3.16, 15.451], [5.465, 3.747, 14.24], [2.096, 7.242, 5.287], [6.136, 8.044, 7.808], [7.091, 1.838, 5.554], [5.116, 2.604, 13.152], [9.135, 4.276, 6.903], [0.604, 6.722, 5.774], [6.324, 7.329, 6.345], [3.176, 3.6, 8.539], [1.799, 0.911, 13.249], [10.25, 8.274, 11.32], [7.81, 2.338, 9.909], [7.843, 4.937, 8.921], [9.776, 2.42, 5.409], [7.841, 8.242, 10.127], [1.684, 8.357, 9.177], [1.421, 3.504, 6.574], [3.222, 7.095, 7.61], [7.411, 4.506, 11.461], [3.409, 7.758, 6.132], [8.639, 8.682, 7.739], [6.851, 5.73, 12.349], [4.869, 7.239, 5.623], [4.04, 7.891, 10.238], [10.0, 7.893, 5.509], [8.78, 8.806, 6.091], [2.021, 8.862, 13.5], [7.026, 10.352, 8.946], [4.111, 5.127, 10.453], [0.399, 3.812, 11.523], [1.878, 3.544, 10.841], [9.802, 4.01, 10.332], [5.224, 0.85, 6.963], [3.758, 9.966, 8.648], [0.436, 5.076, 12.479], [10.436, 2.444, 12.26], [0.204, 5.249, 5.154], [0.657, 6.54, 7.392], [3.026, 9.076, 9.793], [5.748, 2.313, 6.442], [9.295, 0.035, 10.029], [3.724, 2.474, 19.988], [3.405, 0.216, 18.665], [7.971, 2.452, 23.841], [2.249, 9.608, 16.736], [7.49, 5.841, 18.178], [4.283, 9.982, 16.648], [4.91, 7.488, 19.675], [3.636, 4.11, 18.081], [2.653, 6.143, 16.274], [2.721, 5.956, 23.834], [7.539, 9.457, 18.458], [10.412, 2.455, 23.784], [2.861, 2.233, 16.676], [7.973, 5.95, 23.836], [2.714, 9.456, 23.838], [10.366, 7.707, 21.827], [9.117, 7.704, 23.413], [8.97, 9.426, 20.033], [6.53, 9.452, 22.313], [0.978, 2.497, 20.206], [9.118, 0.701, 23.416], [5.967, 9.262, 17.317], [7.643, 4.198, 22.024], [1.059, 4.04, 18.023], [6.067, 9.472, 20.015], [3.864, 0.703, 23.414], [5.116, 0.702, 21.829], [7.646, 0.699, 22.028], [2.217, 2.314, 18.602], [5.117, 7.701, 21.827], [3.864, 7.704, 23.411], [3.867, 4.204, 23.415], [10.007, 0.711, 19.757], [0.798, 7.902, 18.116], [0.101, 7.087, 14.65], [1.281, 5.956, 22.308], [4.83, 2.868, 16.76], [3.747, 5.893, 20.042], [6.531, 5.95, 22.312], [7.644, 7.703, 22.026], [5.116, 4.202, 21.831], [10.368, 0.703, 21.828], [1.077, 9.434, 20.162], [10.413, 5.956, 23.781], [4.909, 4.248, 19.722], [8.548, 0.606, 18.124], [8.767, 4.269, 17.972], [2.394, 7.707, 22.019], [2.396, 0.706, 22.022], [5.461, 6.685, 17.907], [6.53, 2.449, 22.314], [10.128, 4.235, 19.606], [1.278, 9.456, 22.308], [9.034, 2.494, 19.895], [4.964, 0.893, 19.781], [10.408, 9.456, 23.783], [1.281, 2.455, 22.31], [2.719, 2.456, 23.839], [6.338, 5.895, 20.116], [3.265, 8.186, 18.798], [8.432, 7.728, 18.132], [8.947, 5.936, 19.782], [5.155, 9.452, 23.781], [9.118, 4.2, 23.411], [5.161, 2.452, 23.787], [5.163, 5.956, 23.787], [7.966, 9.452, 23.846], [2.395, 4.205, 22.024], [6.291, 2.466, 20.176], [10.022, 7.658, 19.706], [10.367, 4.201, 21.825], [8.631, 7.171, 14.805], [5.298, 0.957, 13.754], [4.15, 4.223, 15.17], [0.921, 0.658, 18.336], [2.542, 9.93, 11.084], [6.129, 4.095, 18.03], [0.72, 2.797, 14.759], [7.62, 2.52, 18.343], [0.973, 7.066, 12.465], [5.984, 5.143, 13.649], [4.969, 6.462, 15.865], [5.647, 1.382, 17.905], [0.927, 5.956, 20.119], [6.989, 0.671, 13.909], [5.769, 6.679, 11.654], [1.942, 3.991, 15.855], [4.702, 0.998, 15.418], [1.916, 8.0, 15.443], [1.886, 9.458, 18.509], [7.34, 6.276, 16.086], [8.3, 9.088, 14.839], [2.297, 6.09, 18.455]]}, "structure_after_r2SCAN": {"cell_angstrom": [10.5, 10.5, 29.0], "elements": "Si Si O O O O Si Si O Si Si Si O O Si O O O O O Si Si Si O Si Si O O Si Si O Si O O O O O Si Si O O O O O O O O O O O Si O Si O O O Si O O O Si O O O O O O O O Si Si O O O O O Hf Hf Hf O O O Hf O O O O O Hf O Hf O Hf O O O O Hf O O Hf O Hf Hf Hf O O Hf Hf O Hf O O O O O Hf O O O O O Hf Hf Hf O Hf O Hf O O O O O O Hf O O O O O Hf O Hf Ge O O O O O Lu Lu O Lu O O O O Lu O Lu Ge O O Lu", "tags": "111011101000100000101010100111110001000011100110010010100101111001100101112111111212122221212121122212221112112222121112212121122211112222221121111111111111111111111", "positions_angstrom": [[2.707, 10.111, 12.681], [8.248, 0.929, 9.155], [1.847, 5.751, 9.534], [2.651, 1.291, 7.15], [4.34, 10.289, 12.924], [4.43, 8.214, 15.453], [4.25, 6.564, 11.23], [8.625, 1.405, 6.04], [8.104, 6.558, 13.041], [2.862, 2.906, 7.08], [1.826, 6.92, 8.433], [10.411, 3.842, 5.991], [3.16, 6.569, 12.395], [6.499, 3.457, 7.314], [7.624, 4.631, 7.358], [4.256, 3.054, 6.159], [7.015, 5.874, 6.534], [8.949, 10.359, 5.618], [8.361, 9.629, 12.271], [7.37, 8.236, 5.492], [9.037, 9.123, 10.881], [3.783, 0.12, 7.187], [2.797, 4.452, 9.85], [3.461, 9.398, 6.156], [8.482, 10.226, 13.741], [7.291, 8.768, 8.698], [8.755, 1.414, 7.684], [9.814, 0.611, 14.008], [0.501, 1.672, 13.6], [8.237, 3.903, 10.126], [6.552, 3.078, 15.388], [5.627, 3.648, 14.19], [2.096, 7.242, 5.287], [6.136, 8.044, 7.808], [7.091, 1.838, 5.554], [5.268, 2.507, 13.108], [9.135, 4.276, 6.903], [0.604, 6.722, 5.774], [6.324, 7.329, 6.345], [3.176, 3.6, 8.539], [1.902, 0.902, 13.226], [10.299, 8.241, 11.251], [7.82, 2.328, 9.902], [7.843, 4.937, 8.921], [9.776, 2.42, 5.409], [7.85, 8.235, 10.121], [1.7, 8.351, 9.188], [1.421, 3.504, 6.574], [3.222, 7.095, 7.61], [7.471, 4.481, 11.457], [3.409, 7.758, 6.132], [8.639, 8.682, 7.739], [6.926, 5.713, 12.334], [4.869, 7.239, 5.623], [4.054, 7.873, 10.265], [10.0, 7.893, 5.509], [8.78, 8.806, 6.091], [2.114, 8.831, 13.474], [7.026, 10.352, 8.946], [4.151, 5.121, 10.436], [0.43, 3.792, 11.499], [1.921, 3.542, 10.848], [9.836, 3.966, 10.303], [5.224, 0.85, 6.963], [3.758, 9.966, 8.648], [0.452, 5.068, 12.443], [10.498, 2.429, 12.267], [0.204, 5.249, 5.154], [0.657, 6.54, 7.392], [3.052, 9.061, 9.788], [5.748, 2.313, 6.442], [9.306, 0.022, 10.018], [3.988, 2.311, 19.966], [3.64, 0.072, 18.654], [8.226, 2.284, 23.81], [2.494, 9.437, 16.716], [7.734, 5.669, 18.122], [4.514, 9.827, 16.633], [5.178, 7.343, 19.627], [3.89, 3.957, 18.07], [2.873, 6.007, 16.25], [2.976, 5.789, 23.804], [7.801, 9.283, 18.462], [10.667, 2.287, 23.753], [3.069, 2.106, 16.652], [8.228, 5.783, 23.805], [2.969, 9.288, 23.807], [10.621, 7.54, 21.796], [9.372, 7.536, 23.383], [9.217, 9.26, 20.025], [6.785, 9.284, 22.282], [1.228, 2.327, 20.179], [9.373, 0.533, 23.385], [6.13, 9.094, 17.45], [7.898, 4.031, 21.993], [1.31, 3.891, 18.018], [6.341, 9.306, 20.038], [4.119, 0.535, 23.383], [5.371, 0.534, 21.798], [7.901, 0.532, 21.997], [2.478, 2.138, 18.591], [5.372, 7.533, 21.796], [4.119, 7.537, 23.38], [4.122, 4.036, 23.384], [10.252, 0.548, 19.728], [1.035, 7.743, 18.104], [0.267, 7.011, 14.606], [1.536, 5.789, 22.277], [5.06, 2.731, 16.722], [4.016, 5.743, 20.024], [6.786, 5.783, 22.282], [7.9, 7.535, 21.995], [5.371, 4.035, 21.8], [10.623, 0.535, 21.797], [1.325, 9.279, 20.143], [10.668, 5.788, 23.75], [5.17, 4.099, 19.691], [8.8, 0.422, 18.098], [9.033, 4.117, 17.91], [2.649, 7.54, 21.988], [2.651, 0.538, 21.991], [5.671, 6.484, 17.87], [6.785, 2.281, 22.283], [10.38, 4.073, 19.565], [1.533, 9.289, 22.278], [9.286, 2.337, 19.842], [5.232, 0.736, 19.742], [10.664, 9.289, 23.752], [1.536, 2.288, 22.28], [2.974, 2.288, 23.808], [6.598, 5.744, 20.077], [3.507, 8.035, 18.81], [8.677, 7.563, 18.124], [9.19, 5.759, 19.746], [5.41, 9.284, 23.75], [9.373, 4.033, 23.38], [5.416, 2.284, 23.756], [5.418, 5.788, 23.756], [8.221, 9.284, 23.815], [2.65, 4.037, 21.993], [6.561, 2.29, 20.141], [10.263, 7.48, 19.683], [10.622, 4.034, 21.794], [8.804, 7.091, 14.761], [5.432, 0.858, 13.714], [4.312, 4.067, 15.137], [1.163, 0.488, 18.314], [2.587, 9.931, 11.073], [6.392, 3.931, 17.994], [0.807, 2.73, 14.768], [7.888, 2.35, 18.268], [1.053, 7.045, 12.385], [6.091, 5.087, 13.648], [5.16, 6.296, 15.819], [5.872, 1.251, 17.861], [1.174, 5.795, 20.096], [7.116, 0.585, 13.918], [5.821, 6.655, 11.67], [2.125, 3.848, 15.83], [4.903, 0.861, 15.406], [2.137, 7.86, 15.375], [2.132, 9.284, 18.489], [7.582, 6.16, 16.068], [8.461, 9.007, 14.841], [2.562, 5.917, 18.44]]}, "run_times": ["melt and quench of 2 cells with the learned potential PET-MAD, 64 runs (165 atoms): 2,014 to 6,081 s each on 4 vCPUs (AMD EPYC, Intel Xeon).", "r²SCAN relaxation, 128 runs (165 atoms): 111 to 1,196 s each on 16 vCPUs (AMD EPYC, Intel Xeon).", "HSE06 single point, 4 runs (165 atoms): 721 to 975 s each on 16 vCPUs (AMD EPYC, Intel Xeon)."]}